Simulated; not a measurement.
{"formula": "MgZnO2", "space_group": "Pmc2_1", "property": "vacancy", "of": {"defect": "Mg vacancy", "charge": 0}, "method": {"name": "r²SCAN supercell, relaxed in a fixed cell", "program": "dft", "known_error": "In 25 pure metals the vacancy's energy was 0.3 eV from the measured one on average and up to 1.1 eV off, and five vacancies other than O's in compounds with a gap were 0.2 to 1.1 eV too low; no alloy or metallic compound was checked, and of magnetic compounds only two oxides, whose O vacancies were 0.3 and 0.9 eV too high."}, "notes": ["It is in a supercell of 64 atoms that repeats every 10.0 Å.", "In the compound the chemical potential of Mg is at most its element's, and wherever it is lower, the vacancy costs less by as much.", "Only the neutral defect was calculated, though in a crystal with a gap a charged one may cost less.", "The remaining notes are on the crystal's structure and ground state.", "The gap in r²SCAN is typically 20 to 30% too narrow, by our tests."], "caution": "Some of these results are doubtful; see the notes after them.", "values": {"formation_energy_with_its_atom_put_in_its_element_eV": 8.99, "the_same_with_no_atom_moved_eV": 9.53, "element_as": "hcp Mg (space group P6_3/mmc)", "change_of_net_moment_muB": 2.0}, "structure": {"cell": {"a": 3.265, "b": 5.614, "c": 5.153}, "sites": [["Mg", "2a", 0, 0.1706, 0], ["Zn", "2b", 0.5, 0.3329, 0.5002], ["O", "2a", 0, 0.1638, 0.6163], ["O", "2b", 0.5, 0.3324, 0.1146]], "relaxed_in": "r²SCAN", "starting_structure": "an ordered model of a disordered alloy, made by putting other elements into a structure from the Materials Project or the Crystallography Open Database and relaxing it with the learned potential PET-OMat"}, "ground_state": {"method": "r²SCAN", "program": "dft", "energy_above_hull_meV_per_atom": 51, "magnetic_order": "none"}, "notes_on_the_results": {"notes": ["Relaxing moves the nearest atoms: 4 O by 0.20 to 0.43 Å outwards. The only distance that shortens by 0.4 Å or more, to under 3.6 Å, is Mg–O, from 3.18 to 2.54 Å.", "The crystal's gap in r²SCAN is 2.66 eV, and the vacancy leaves 2.0 empty states in it, about 0.3 eV above the valence band. Its filled levels lie up to about 0.3 eV above the valence band.", "Many real oxides, nitrides and halides trap a hole on one or two anions beside a cation's vacancy, and a functional without exact exchange tends to spread it. So such a vacancy's empty levels may lie much deeper in the gap, and nothing here shows that it is a shallow acceptor.", "A learned potential (PET-OMat) gave DFT its first guess, and found no other low minimum by pushing the atoms around this vacancy. From the undistorted crystal, DFT reached the same energy. Four further starting structures for DFT had a new bond between two of the vacancy's anions. Those gave no clearly lower form. Also relaxed: the same site from a starting structure with bonded anions, 1.03 eV higher (its largest move is O's 0.92 Å, its shortest new contact is O–O at 1.51 Å and its highest filled level lies about 0.7 eV above the valence band); the same site from a starting structure with bonded anions, 1.36 eV higher (its largest move is O's 1.07 Å, its shortest new contact is O–O at 1.54 Å and its highest filled level lies about 0.6 eV above the valence band)."]}, "run_times": {"this_property": ["The learned potential PET-OMat, relaxations of a supercell with a vacancy (63 atoms, 1 defect position): 34 s on 16 vCPUs (AMD EPYC).", "r²SCAN relaxation in a fixed cell, 9 runs (2×2×2 k-mesh): from 19 s (64 atoms, 5 steps) to 38 s (63 atoms, 8 steps) on 16 vCPUs (AMD EPYC), summing to 4.3 min.", "r²SCAN single point, 18 runs (63 atoms, spin-polarised): from 21 s (2×2×2 k-mesh) to 1.9 min (3×3×3 k-mesh) on 16 vCPUs (AMD EPYC), summing to 11 min.", "r²SCAN single point, 2 runs (8 atoms): 5 s (64 k-points) and 8 s (216 k-points) on 4 vCPUs (Intel Xeon).", "Together these used 4.2 vCPU-hours.", "Its runs, timed or not, include those on the perfect crystal, but not any shared ones behind its element's energy."]}}